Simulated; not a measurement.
{"formula": "RbTlSr2I6", "space_group": "R3", "property": "Bader charges", "method": {"name": "r²SCAN+rVV10, with Bader's analysis of the density", "program": "our DFT code", "known_error": "In our tests on over 100 crystals, our DFT code's and VASP's mean charges of an element differed by 0.01 e in the median, and by about 0.3 e at most, in perchlorates, where our DFT code's match a calculation with all the electrons."}, "notes": ["A Bader charge is not an oxidation state: in a salt it's usually smaller, and in an alloy it also counts how the atoms share the space.", "Our own script averages the atoms' charges, and gives any maximum of the density on a bond between two like atoms of a non-metal or metalloid to those atoms.", "The values leave out spin–orbit coupling.", "The remaining notes are on the crystal's structure and ground state.", "Without spin–orbit coupling, the gap in r²SCAN+rVV10 of a halide of Tl or Pb is typically about 10% too narrow.", "With spin–orbit coupling a gap in r²SCAN+rVV10 is usually too narrow, so it needn't be nearer the real one than the gap without."], "values": {"mean_charges_e": {"Rb": 0.84, "Tl": 0.63, "Sr": 1.55, "I": -0.76}, "mean_basin_volumes_Å3": {"Rb": 30.4, "Tl": 35.3, "Sr": 20.5, "I": 58.1}}, "structure": {"cell": {"a": 8.706, "c": 21.78}, "sites": [["Rb", "3a", 0, 0, 0], ["Tl", "3a", 0, 0, 0.4893], ["Sr", "3a", 0, 0, 0.2821], ["Sr", "3a", 0, 0, 0.7856], ["I", "9b", 0.0141, 0.3881, 0.5422], ["I", "9b", 0.0167, 0.6117, 0.0433]], "relaxed_in": "r²SCAN+rVV10", "starting_structure": "a calculated one from the Alexandria database"}, "ground_state": {"method": "r²SCAN+rVV10", "program": "our DFT code", "energy_above_hull_meV_per_atom": 53, "magnetic_order": "none"}, "notes_on_the_results": {"notes": ["The basins leave out 4% of the cell, where the density is under 0.001 electrons per bohr³."]}, "run_times": {"this_property": ["Our DFT code, r²SCAN+rVV10 single point with Bader charges (10 atoms, 98 k-points): 83 s on 4 vCPUs (Intel Xeon)."]}}